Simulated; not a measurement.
{"formula": "SnTe", "space_group": "Fm-3m", "property": "the gap in a hybrid whose share of exact exchange follows the crystal's screening", "method": {"name": "a dielectric-dependent hybrid, starting from the crystal as relaxed in r²SCAN", "program": "dft", "run_in": "DD-r²SCANH", "by_quantity": ["band gap: DD-r²SCANH; without spin–orbit coupling, which may invert its bands"], "in_general": "DD-r²SCANH is r²SCAN with a share 1/ε∞ of exact exchange at every range. Elements beyond Ni bring spin–orbit coupling, except beside some lanthanides. Zero-point motion, narrowing wide gaps by up to 1 eV, is omitted. Allowing for both, over 39 solids (Riemelmoser et al., 2026, Nat. Commun. 17, 8323) its mean error was 0.1 eV for gaps under 4.5 eV and 0.4 above. HSE06 rivals it only below 2 eV. The DFT code gives the permittivity and the levels, and our own scripts find the band edges among them.", "caveats": ["This hybrid has no fitted number, but its authors chose r²SCAN as its base by agreement with measured band gaps, and this crystal may have been among those compared."]}, "notes": ["The DFT code calculated the crystal as relaxed in r²SCAN, with no atom moved, in the dielectric-dependent hybrid DD-r²SCANH, which here is r²SCAN with 1.9% exact exchange at every range.", "That share is the inverse of the electronic permittivity, which by perturbation theory in r²SCAN is 52.4."], "caution": "Some of these results are doubtful; see the notes after them.", "structure": {"cell": {"a": 6.37}, "sites": [["Sn", "4a", 0, 0, 0], ["Te", "4b", 0.5, 0.5, 0.5]], "relaxed_in": "r²SCAN", "starting_structure": "a measured one from the Crystallography Open Database"}, "values": {"band_gap_by_DD-r²SCANH_in_eV": null, "excess_of_the_least_direct_gap_over_the_band_gap_by_DD-r²SCANH_in_eV": null, "electronic_permittivity_by_r²SCAN": 52.42}, "notes_on_the_results": {"notes": ["Band gap in DD-r²SCANH, without spin–orbit coupling: 0.18 eV, direct, at L.", "The gap with the coupling isn't given. The coupling leaves r²SCAN with a gap of only 0.10 eV, so this calculation can't rule out that it inverts the bands, which this hybrid would misjudge."]}, "run_times": {"this_calculation": ["r²SCAN DFPT permittivity and Born charges with their ground state (2 atoms, 8×8×8 k-mesh, 16×16×16 non-uniform k-mesh for the field's response in a reduced basis): 2.2 min on 4 vCPUs (Intel Xeon).", "r²SCAN-based global hybrid single point (2 atoms, 6×6×6 k-mesh): 4 s on 16 vCPUs (Intel Xeon).", "r²SCAN-based global hybrid single point with band energies, 4 runs (2 atoms, 6×6×6 k-mesh): from 8 s (bands at 2 k-points) to 30 s (bands at 3 k-points) on 16 vCPUs (Intel Xeon), summing to 64 s.", "Together these used 27 vCPU-minutes."]}}